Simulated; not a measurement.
{"material": "amorphous Sn₇₅Zn₁₄In₁₁ oxide", "nominal_atomic_percent": {"In": 3.92, "O": 64.35, "Sn": 26.74, "Zn": 4.99}, "how_its_cells_were_made": "The learned potential PET-MAD-S 1.6 cooled 6 melts of about 101 atoms (starting temperature 3400 to 3800 K) at 75 to 84 K/ps, with its pressure corrected to DFT's, to 45% of their starting temperature, and then to 300 K in a few ps. VASP, in r²SCAN+rVV10 without spin, then relaxed each glass's atoms and volume at 0 K. Springs kept the hot anions from pairing. So fast a quench leaves more disorder than a real glass has, and the composition may really crystallise or unmix.", "cell": "Number 6 of 6. One cell's values scatter about the glass's.", "atoms_in_the_cell": {"In": 4, "O": 65, "Sn": 27, "Zn": 5}, "structure": {"method": "A learned potential's quench, last relaxed in r²SCAN+rVV10 by our DFT code.", "cubic_cell_side_angstrom": 10.822, "positions_angstrom": {"In": [[5.41, 6.13, 5.76], [1.81, 0.76, 3.47], [3.1, 8.32, 8.97], [8.46, 2.85, 5.17]], "O": [[7.85, 4.77, 6.25], [9.82, 9.34, 1.47], [5.79, 7.51, 7.39], [0.68, 0.15, 5.09], [6.68, 7.74, 4.78], [7.58, 5.6, 9.2], [9.51, 1.07, 7.4], [7.38, 0.16, 10.12], [2.34, 8.12, 7.04], [0.04, 6.55, 1.8], [10.82, 9.3, 6.95], [4.11, 3.65, 2.36], [8.11, 9.84, 6.68], [6.31, 3.73, 1.08], [5.23, 3.86, 8.04], [7.24, 9.97, 2.5], [1.34, 7.77, 4.37], [8.92, 4.35, 0.87], [4.92, 8.68, 9.85], [8.48, 7.09, 2.83], [1.31, 0.93, 7.56], [2.69, 5.77, 1.53], [9.51, 9.22, 4.18], [1.73, 8.39, 10.62], [5.57, 1.04, 1.09], [0.46, 4.59, 10.63], [3.31, 10.23, 7.92], [2.33, 5.07, 4.52], [1.54, 9.28, 2.34], [7.58, 2.55, 9.28], [5.7, 10.49, 4.96], [8.69, 1.71, 1.46], [3.02, 10.14, 4.75], [8.91, 0.98, 4.39], [7.1, 7.84, 0.56], [5.69, 5.95, 2.43], [6.12, 1.9, 3.78], [10.34, 6.93, 9.74], [10.47, 2.0, 9.93], [3.71, 3.71, 10.54], [5.01, 5.95, 9.99], [0.01, 3.81, 2.67], [7.15, 2.18, 6.72], [2.23, 0.46, 10.55], [7.91, 8.53, 9.0], [2.5, 6.27, 9.35], [2.27, 2.58, 4.18], [1.87, 2.68, 1.36], [9.13, 7.09, 6.89], [9.58, 4.13, 8.28], [0.84, 5.76, 7.08], [3.86, 1.94, 6.44], [3.9, 7.32, 4.88], [9.96, 5.96, 4.52], [4.84, 8.91, 2.58], [3.62, 5.45, 6.84], [5.3, 4.27, 4.96], [5.94, 10.66, 7.74], [3.55, 0.58, 2.35], [10.36, 3.27, 6.05], [7.98, 4.03, 3.53], [10.18, 9.78, 9.75], [4.51, 1.39, 9.66], [2.13, 3.23, 8.34], [0.17, 0.78, 1.95]], "Sn": [[1.3, 6.41, 0.13], [10.73, 8.13, 2.99], [7.13, 3.98, 7.95], [5.46, 0.13, 2.96], [6.23, 9.18, 6.33], [6.0, 3.82, 3.15], [9.8, 8.31, 8.35], [0.11, 2.5, 8.01], [2.17, 6.52, 5.85], [10.69, 2.75, 0.9], [3.56, 4.69, 8.73], [7.7, 0.71, 8.15], [9.37, 5.24, 2.68], [4.59, 5.07, 0.91], [0.77, 10.1, 0.37], [2.1, 4.07, 2.86], [1.9, 10.02, 6.46], [9.91, 5.25, 6.44], [3.1, 8.55, 3.56], [6.39, 7.32, 9.51], [6.61, 7.81, 2.51], [9.43, 5.18, 9.97], [3.16, 1.42, 8.21], [9.73, 10.57, 5.79], [3.55, 1.78, 0.65], [9.07, 0.07, 2.61], [7.11, 2.05, 0.32]], "Zn": [[5.38, 10.48, 9.7], [8.62, 7.45, 4.99], [5.54, 1.49, 5.75], [3.37, 3.58, 5.52], [8.38, 9.31, 10.79]]}}, "density": {"method": "The volume that VASP's r²SCAN+rVV10 gave after the learned potential's quench.", "known_error": "It was 4% from the measured density (root mean square) in 45 oxide glasses and dense films.", "g_per_cm3": 6.59}, "thermal_conductivity": {"method": "Calculated by the harmonic theory of Allen and Feldman, in r²SCAN+rVV10 without spin, by our plane-wave PAW DFT code. That relaxed the cell's atoms again at its volume, to 0.003 eV/Å, and found its force constants by perturbation theory, at 500 eV and Γ. They were interpolated to 4×4×4 wavevectors, with the long-ranged forces of the Born charges. A mode's diffusivity sums its couplings to the others by the heat flux, and we gave that sum's delta function a Gaussian's standard deviation of 1 meV, which is four spacings of the lower half of the modes. The modes have Bose–Einstein statistics, and the structure is frozen at every temperature. Anharmonicity, the long free paths of sound waves, any electrons' heat and a film's interfaces are left out.", "known_error": "It usually reads low, and it failed its check on films. For about 55 bulk oxide glasses at room temperature, it gave a median 0.8 of the measured value, and 0.65 to 1.1 for eight in ten. About a quarter of those were measured as diffusivities, which we multiplied by our own heat capacities. For 19 oxide and nitride films the median was 0.8 too, but that range was 0.5 to 1.6, and it predicted the changes between one laboratory's films no better than assuming none. In–Zn and In–Ga–Zn oxides read 0.45 to 0.75, and no oxide of Hf or Zr could be checked. Other temperatures are nearly unchecked, and the cold values can be much lower still, as Si₃N₄'s was at 100 K.", "at_300_k_w_per_m_k": 0.84, "along_x_y_and_z_at_300_k_w_per_m_k": [0.798, 0.882, 0.84], "by_temperature_w_per_m_k": {"100 K": 0.461, "150 K": 0.614, "200 K": 0.717, "250 K": 0.789, "300 K": 0.84, "400 K": 0.902, "500 K": 0.936, "600 K": 0.956}}, "dielectric_response": {"method": "Perturbation theory in r²SCAN+rVV10 by our DFT code, on a shifted 2×2×2 mesh, with the ions' part from the harmonic modes at Γ. One soft mode can dominate that part in a cell.", "known_error": "These weren't themselves checked against measurements. In 356 oxide cells both constants were a median 2% above those of a method in VASP, whose static constant erred by about 25% against measured oxides. That one was 1.6 to 1.8 times too high for five of nine films with much La or Zr, and only 0.4 to 0.6 of the four highest measured constants, those of Nb₂O₅, SrTa₂O₆, LaLuO₃ and a bismuth borate.", "electronic_dielectric_constant": 4.41, "static_dielectric_constant": 14.6, "mean_born_charges_e": {"In": 3.37, "O": -2.1, "Sn": 4.15, "Zn": 2.23}}, "run_times": ["r²SCAN+rVV10 relaxation, perturbation theory with a field and Allen–Feldman sums in our DFT code (101 atoms): 592 s on 16 vCPUs (AMD EPYC)."]}